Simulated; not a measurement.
{"formula": "ScHfAu", "space_group": "P4mm", "property": "plasma frequency and Fermi velocity", "method": {"name": "r²SCAN", "program": "The DFT code and BoltzTraP2 26.3.1", "known_error": "In our tests on 28 metals, its plasma frequencies missed the measured ones by 13% in the median and were mostly too high, most of all in the magnets Fe and FeSn, at 1.7 and 2.6 times the measured."}, "notes": ["BoltzTraP2 interpolated the bands from 240 irreducible k-points. The sums over the Fermi surface are at 300 K, without spin–orbit coupling. The plasma frequency is Drude's, unscreened. All electrons are taken to have one mean free path λ, which isn't calculated. Correlations that make electrons heavier are left out.", "These are the figures of the magnetic order that is given, and can change much with that order."], "caution": "The crystal's structure or ground state is in some doubt; see the notes after the results.", "values": {"plasma_frequency_eV": 3.26, "rms_fermi_velocity_1e5_m_per_s": 3.58, "resistivity_times_mean_free_path_1e-16_ohm_m2": 18.0, "lowest_plasma_frequency_eV": 1.4, "highest_plasma_frequency_eV": 3.87, "resistivity_times_mean_free_path_along_best_axis_1e-16_ohm_m2": 13.0, "resistivity_times_mean_free_path_along_worst_axis_1e-16_ohm_m2": 79.0}, "structure": {"cell": {"a": 3.303, "c": 11.324}, "sites": [["Sc", "1a", 0, 0, 0], ["Sc", "1a", 0, 0, 0.3073], ["Hf", "1a", 0, 0, 0.6217], ["Hf", "1b", 0.5, 0.5, 0.7996], ["Au", "1b", 0.5, 0.5, 0.1515], ["Au", "1b", 0.5, 0.5, 0.4675]], "relaxed_in": "r²SCAN", "starting_structure": "a calculated one from the Alexandria database"}, "ground_state": {"method": "r²SCAN", "program": "dft", "energy_above_hull_meV_per_atom": 78, "magnetic_order": "antiferromagnetic", "kind_of_order_is_decided_in_this_method": false}, "notes_on_the_results": {"notes": ["The plasma frequency is 3.87 eV in the ab plane and 1.40 along c, with a root mean square of 3.26. On their own k-mesh, these sums have 0.66 states per eV and atom at the Fermi level.", "The resistivity times λ is 13.0 × 10⁻¹⁶ Ω m² in the ab plane and 79.0 along c, with a harmonic mean of 18.0.", "The remaining notes are on the crystal's structure and ground state.", "The magnetic order is undecided, since the lowest states are too close to rank with confidence. DFT often gives a metal weak moments that the real one lacks, so this one's may not be real."]}, "run_times": {"this_property": ["r²SCAN single point with band energies, 5 runs (12 atoms, 484 k-points, spin-polarised): from 62 s (bands at 100 k-points) to 3.0 min (bands at 320 k-points) on 16 vCPUs (AMD EPYC), summing to 8.9 min.", "BoltzTraP2, band interpolation and Boltzmann transport, 3 runs (12 atoms): from 8 s (20 bands, 49 irreducible k-points) to 12 s (22 bands, 240 irreducible k-points) on 4 vCPUs (Intel Xeon), summing to 28 s.", "Together these used 2.4 vCPU-hours."]}}